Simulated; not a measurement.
{"property": "XPS core-level shifts at a defect", "host": "hafnon, HfSiO₄", "formula": "HfSiO4", "space_group": "I4_1/amd", "defect": "B on a site of Si", "symbol": "B_Si(-1)", "charge": -1, "series": ["Core-level shifts of the host's atoms around a guest on a site of Si in hafnon, HfSiO₄"], "method": "Every value is calculated by DFT, and not measured, in the plane-wave PAW program VASP 6.6.1. The cell has 180 sites, on a lattice from r²SCAN in our DFT code, with one mean-value k-point, a cutoff of 410 eV and the PAW files B_GW, Hf_sv_GW, O and Si_GW. The start is the lowest state of this charge in an earlier search of many sites, shapes and spins, in r²SCAN and HSE06. Its relaxation is in the meta-GGA r²SCAN, as a closed shell. That state's bonds, charges and core levels are used to choose at most three atoms, within 5.5 Å of the defect. On that structure, r²SCAN, the screened hybrid HSE06 and the GGA PBEsol give each one's binding energy as the difference of two total energies (ΔSCF), without and with a whole core hole. Its electron leaves the cell, the valence electrons relax, and the atoms and the other core electrons are held. The hole has no spin, and there is no spin–orbit coupling. Such an energy holds a constant of the PAW file, so only its shift is given, from a reference in the same supercell. Our own code aligns each cell with the perfect one by its far atoms' core levels, and takes out the potential of a charged defect's images, as Kumagai and Oba's point charges (Phys. Rev. B 89, 195205) in the crystal's calculated static permittivity. Bader charges are from critic2, with the smooth valence density summed in the whole density's basins, so they can differ from all-electron ones. The warm-ups start from neutral atoms' density, which in a charged cell draws a harmless warning from VASP's mixer (BRMIX).", "definitions": "A positive shift is to a higher binding energy. It's that between two peaks of one sample, with one Fermi level, in the limit of few defects. A defect that moves the Fermi level also moves all the peaks together, which isn't counted. A charged defect's own potential is counted, with no screening by free carriers or by a nearby defect of the other sign. The initial-state part is from the Kohn–Sham core level in the ground state, and the screening part is the rest, which is negative where the electrons screen the hole better than at the reference. The final state is the one that an SCF with a closed shell reached, and there are no satellites, widths or intensities. Few atoms lie beside a dilute defect, so a shift doesn't show that its peak could be seen. A small v is a vacancy.", "lab_check": "This method missed its lab check, whose mark was a mean miss of 25%. On 36 shifts of a host's atom with one or two known bonds changed, r²SCAN's mean miss was 0.63 eV, or 56% of the measured shifts' mean size (59% in HSE06 and 52% in PBEsol). Of the 34 that were measured at 0.3 eV or more, it gave 33 the right sign and 1 almost no shift, but it gave the smaller shift of Si–H in silicon the wrong sign. All are lines of O, C, Si, Ge or As, so no metal's line was checked, and none was measured at a lone defect in a bulk crystal. They are of the same bond at a surface, at an interface or in a film, where its strain, screening and charge differ. Our shift was too large in 13 of the 14 where our defect was charged (mostly O–H), and too small in 15 of the 22 where it was neutral. On 6 shifts between two forms of a guest, mostly in heavily doped or implanted samples, r²SCAN's mean miss was 2.55 eV (89%), with every sign right. Most of that miss is from two shifts in SiO₂ between forms of opposite charge, which it made about 2.5 times too large.", "known_error": "In our tests in r²SCAN, a cell about twice as large moved 35 shifts at 16 charged defects by a mean 0.02 eV (1.5% of their mean size) and at most 0.08, and 12 shifts at 6 neutral ones by a mean 0.04 eV (6%) and at most 0.15, at a deep defect in silicon. A cutoff of 600 eV with harder PAW files for the light elements moved 20 shifts by a mean 0.01 eV (0.7%). Like atoms' core levels in the perfect cells differ by up to 0.04 eV, and mostly by under 0.01, so a shift of under 0.1 eV means little. Searching 61 defects again, with three times the random moves, found a lower state at 7 of their 183 stable charges (4%).", "notes": ["B's own line isn't given, as this defect is the reference for B's other forms in this crystal.", "In our tests on a few gas molecules, this PAW file for Hf, with its frozen core, made Hf 4f shifts from the HfO₂ molecule's line about 0.3 eV (19%) larger than all-electron ΔSCF's in PySCF.", "In our tests on a few gas molecules, the frozen core of this PAW file for Si made Si 2p shifts about 10% larger than all-electron ΔSCF's in PySCF with bonds to F or Cl, and about 20% with bonds to O."], "lines": [{"line": "O 1s", "atom": "O2", "which": "the O whose bonds the defect changes most, or one of several such, which is on or near a site of its own, 1.5 Å from the nearest part of the defect", "neighbours_in_r²SCAN": "1 B at 1.51 Å and 2 Hf at 2.11 to 2.19 Å", "Bader_charge_in_r²SCAN_e": -1.42, "against": "the line of O in the perfect crystal", "shift_eV": {"r²SCAN": -1.08, "HSE06": -1.1, "PBEsol": -1.01}, "agreement_between_methods": "The three methods agree on the sign. They span 0.09 eV, or 8% of their mean size.", "parts_in_r²SCAN_eV": {"initial_state": -0.83, "screening": -0.25}, "alignment_and_images_included_in_r²SCAN_eV": -0.32, "reference_sites_in_r²SCAN": [{"neighbours": "1 Si at 1.62 Å and 2 Hf at 2.12 to 2.26 Å", "Bader_charge_e": -1.48}]}, {"line": "Hf 4f", "atom": "Hf7", "which": "of the Hf at and around the defect, the one with the largest initial-state shift, which is on or near a site of its own, 2.8 Å from the nearest part of the defect", "neighbours_in_r²SCAN": "8 O at 2.11 to 2.38 Å", "Bader_charge_in_r²SCAN_e": 2.73, "against": "the line of Hf in the perfect crystal", "shift_eV": {"r²SCAN": -0.49, "HSE06": -0.5, "PBEsol": -0.48}, "agreement_between_methods": "The three methods agree on the sign. They span 0.02 eV, or 4% of their mean size.", "parts_in_r²SCAN_eV": {"initial_state": -0.46, "screening": -0.03}, "alignment_and_images_included_in_r²SCAN_eV": -0.32, "reference_sites_in_r²SCAN": [{"neighbours": "8 O at 2.12 to 2.26 Å", "Bader_charge_e": 2.74}]}, {"line": "Si 2p", "atom": "Si17", "which": "of the Si at and around the defect, the one with the largest initial-state shift, which is on or near a site of its own, 3.6 Å from the nearest part of the defect", "neighbours_in_r²SCAN": "4 O at 1.62 to 1.63 Å", "Bader_charge_in_r²SCAN_e": 3.19, "against": "the line of Si in the perfect crystal", "shift_eV": {"r²SCAN": -0.27, "HSE06": -0.27, "PBEsol": -0.26}, "agreement_between_methods": "The three methods agree on the sign. They span 0.01 eV, or 4% of their mean size.", "parts_in_r²SCAN_eV": {"initial_state": -0.27, "screening": 0.0}, "alignment_and_images_included_in_r²SCAN_eV": -0.31, "reference_sites_in_r²SCAN": [{"neighbours": "4 O at 1.62 Å", "Bader_charge_e": 3.19}]}], "structure_in_r²SCAN": {"shape": "One B lies on a 4-fold site of Si, with 4 O at 1.51 Å.", "largest_force_eV_per_Å": 0.02, "triplet_above_the_closed_shell_at_this_structure_and_k_point_eV": 5.87, "nearest_and_most_shifted_atoms": {"columns": "atom, x, y and z (Å from the defect's middle), Bader charge (e), and initial-state shift (eV; Hf 4f, O 1s and Si 2p) from its own site in the perfect crystal, or for one of the defect's own atoms from its reference", "rows": ["B1 0.000 0.000 0.000 +2.38 –", "O2 -0.001 -1.144 -0.981 -1.42 -0.83", "O3 -1.144 0.001 0.981 -1.42 -0.83", "O4 1.145 0.000 0.981 -1.42 -0.83", "O5 0.001 1.145 -0.981 -1.42 -0.83", "Hf6 0.000 0.000 2.849 +2.73 -0.46", "Hf7 0.000 0.000 -2.849 +2.73 -0.46", "O8 -0.001 -2.093 2.575 -1.48 -0.32", "O9 -2.093 0.001 -2.575 -1.48 -0.32", "O10 2.093 -0.001 -2.575 -1.48 -0.32", "O11 0.001 2.094 2.575 -1.48 -0.31", "Hf12 -0.003 -3.202 -1.451 +2.73 -0.27", "Hf13 -3.202 0.004 1.451 +2.73 -0.27", "Hf14 3.202 -0.003 1.451 +2.73 -0.27", "Hf15 0.004 3.202 -1.451 +2.73 -0.27", "O16 1.219 -3.300 0.425 -1.48 -0.25", "Si17 -3.297 0.002 -1.494 +3.19 -0.27", "O18 -1.223 0.001 -4.885 -1.49 -0.42", "O19 1.223 -0.001 -4.885 -1.49 -0.42"]}, "primitive_cell_Å": ["3.2906 3.2906 2.9854", "-3.2906 -3.2906 2.9854", "3.2906 -3.2906 -2.9854"], "supercell_matrix": [[3, 1, 1], [-1, 0, 2], [-2, -3, -2]], "nearest_image_Å": 13.7}, "run_times": ["r²SCAN relaxation in VASP, with core levels and a triplet's single point (180 atoms): 1,153 s on 16 vCPUs (Intel Xeon).", "r²SCAN relaxation of the perfect cell in VASP, with core levels (180 atoms): 632 s on 16 vCPUs (AMD EPYC).", "r²SCAN single point in VASP, and its Bader charges in critic2, 2 runs (180 atoms): 389 to 880 s each on 16 vCPUs (AMD EPYC, Intel Xeon).", "r²SCAN single points without a core hole and with each, in VASP, from a semilocal warm-up, 4 runs (180 atoms): 908 to 1,842 s each on 16 vCPUs (AMD EPYC, Intel Xeon).", "HSE06 single point without a core hole, in VASP, from a semilocal warm-up, 2 runs (180 atoms): 2,705 to 2,858 s each on 16 vCPUs (AMD EPYC).", "HSE06 single point with a core hole, in VASP, from a semilocal warm-up, 6 runs (180 atoms): 1,867 to 3,026 s each on 16 vCPUs (AMD EPYC, Intel Xeon).", "PBEsol single points without a core hole and with each, in VASP, from a semilocal warm-up, 4 runs (180 atoms): 298 to 784 s each on 16 vCPUs (AMD EPYC).", "PBEsol single point without a core hole, in VASP, from a semilocal warm-up (180 atoms): 259 s on 16 vCPUs (AMD EPYC)."]}